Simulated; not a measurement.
{"formula": "Ni5(TeO3)4Cl2", "space_group": "C2/c", "property": "refractive index and optical absorption", "method": {"name": "r²SCAN+U+rVV10 by independent particles, moved to HSE06's gap, without excitons, local fields, phonons or spin–orbit coupling", "program": "dft", "known_error": "We have no test on magnets, and in our tests on 54 other crystals with direct gaps over 1.2 eV, it missed the refractive index measured below the gap by 3% on average."}, "notes": ["In a magnet one shift for all transitions is crude, and those within an ion's own shell, which colour many such crystals, are missing. Local fields would lower the index and the absorption most for light polarised perpendicular to its layers. In our tests on four layered semiconductors, that index less the one within the layers was 0.2 to 0.6 too high, so a large birefringence may be half the real one, and a small one many times too small or of the wrong sign. If p, d or f levels of Te form a band edge, spin–orbit coupling mixes them, which can brighten a weak or forbidden transition, though not one that parity forbids, and can shrink the spread between polarisations.", "The onsets share the error of HSE06's gap. In our tests on 44 magnetic insulators of 3d metals, HSE06 missed the measured gap, mostly an edge of absorption, by 0.7 eV on average, and was usually too wide.", "Coordinates of k are in the reciprocal axes of the conventional cell.", "The remaining notes are on the crystal's structure and ground state.", "In our tests on oxides of divalent Mn or Ni, the gap in r²SCAN with a U was mostly too narrow, by up to 1.8 eV.", "r²SCAN+U+rVV10 can choose the wrong magnetic order, or give one to a crystal that really has none."], "structure": {"cell": {"a": 19.303, "b": 5.229, "c": 16.206, "beta": 124.87}, "sites": [["Ni", "4e", 0, 0.2402, 0.25], ["Ni", "8f", 0.0087, 0.2196, 0.6211], ["Ni", "8f", 0.0909, 0.2139, 0.4723], ["Te", "8f", 0.1279, 0.3202, 0.1384], ["Te", "8f", 0.1501, 0.2908, 0.8793], ["Cl", "8f", 0.2394, 0.3047, 0.5949], ["O", "8f", 0.0414, 0.1661, 0.144], ["O", "8f", 0.0655, 0.4908, 0.3688], ["O", "8f", 0.0713, 0.3786, 0.5689], ["O", "8f", 0.0776, 0.0132, 0.8544], ["O", "8f", 0.0977, 0.1481, 0.0196], ["O", "8f", 0.117, 0.3382, 0.749]], "relaxed_in": "r²SCAN+U+rVV10 (U = 2.4 eV on Ni)", "starting_structure": "a measured one from the Crystallography Open Database"}, "values": {"refractive_index_at_long_wavelengths": 2.03, "electronic_permittivity": 4.13, "refractive_index_at_589_nm": 2.09, "refractive_index_at_589_nm_by_polarisation": {"at 53° from a": 2.01, "along b": 2.12, "at 18° from c": 2.13}, "birefringence_at_long_wavelengths": 0.101, "birefringence_at_589_nm": 0.114, "abbe_number": 26, "onset_of_direct_absorption_at_1_per_μm_eV": 4.56, "onset_above_band_gap_eV": 0.29, "onset_of_direct_absorption_at_10_per_μm_eV": 4.87, "direct_absorption_at_589_nm_per_μm": 0, "efficiency_of_an_ideal_solar_cell_0.5_μm_thick_by_direct_absorption_percent": 0.0}, "ground_state": {"method": "r²SCAN+U+rVV10", "program": "dft", "energy_above_hull_meV_per_atom": 11, "magnetic_order": "antiferromagnetic"}, "notes_on_the_results": {"notes": ["Every transition is moved up by 1.09 eV, which makes the least direct gap 4.30 eV, as in HSE06. The band gap in HSE06 is 4.27 eV, and without phonons nothing is absorbed between the two.", "The transition across r²SCAN+U+rVV10's least direct gap, at the zone-boundary point k = (1, 0, −0.5), is forbidden or nearly so: its Kane energy 2|p|²/m is under 0.01 eV. The first transition at that point whose mean Kane energy is 1 eV or more lies 1.46 eV higher.", "Some polarisation reaches 1 per μm at 4.50 eV, and at 4.61 eV all of them do, a spread of 0.11 eV. The first polarisation lies at 62° from c and the last along b, 90° apart. In between, the strongest absorption falls back to 1.8 per μm, at 4.60 eV.", "Up to 11 eV, the mean ε₂, smoothed by 0.1 eV, has a peak of 5.9 at 6.6 eV."]}, "run_times": {"this_property": ["HSE06 single point with band energies (46 atoms, 10 k-points, bands at 4 k-points, spin-polarised): 2.0 min on 32 vCPUs (AMD EPYC).", "r²SCAN+U+rVV10 single point with independent-particle optics (46 atoms, 81 k-points, 431 bands, k·p interpolation between the k-points, spin-polarised): 13 min on 16 vCPUs (Intel Xeon).", "r²SCAN+U+rVV10 single point with independent-particle optics (46 atoms, 81 k-points, 1 k-point for the optics, 123 empty bands, spin-polarised): 14 min on 16 vCPUs (Intel Xeon).", "Together these used 8.4 vCPU-hours."]}}